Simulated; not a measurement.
{"formula": "Tm2MoO6", "space_group": "C2/c", "property": "elastic stiffness", "method": {"name": "r²SCAN, from the stresses under strains of about 1% with the atoms relaxed, at 0 K", "program": "our DFT code", "known_error": "In our tests of r²SCAN on semiconductors and insulators without moments, the bulk modulus was typically 6% from the measured one (167 crystals), and the shear modulus 4%, mostly too high (57)."}, "notes": ["The constants are the independent ones, in Voigt's notation, with x along a and y in the plane of a and b.", "The first three moduli are a polycrystal's, as Hill's means of Reuss's and Voigt's bounds, and they give the sound speeds and the Debye temperature. The hydrostatic bulk modulus is a single crystal's, in the limit of zero pressure. The minimum conductivity is Cahill's estimate of what vibrations alone would carry in the same solid fully disordered, at high temperature, and isn't the crystal's.", "An elastically stable crystal can still have unstable vibrations.", "With 4f held in the core, any softening from those electrons' order or their response to a strain is left out. In our tests on 19 such crystals of trivalent lanthanides, eight of them elements, the bulk modulus was typically 4% from the measured one.", "The remaining notes are on the crystal's structure and ground state.", "Tm is calculated as trivalent, with its 4f electrons held in the core, so their moment and levels are left out. Its PAW file is pslibrary's, regenerated with an added f projector that was set by agreement with VASP.", "Tm's empty 4f level may really lie below the conduction band, and narrow the gap.", "The gap in r²SCAN is usually too narrow, unless a real 4f level lies inside it."], "structure": {"cell": {"a": 16.176, "b": 10.855, "c": 5.262, "beta": 108.46}, "sites": [["Tm", "4e", 0, 0.1061, 0.25], ["Tm", "4e", 0, 0.6371, 0.25], ["Tm", "8f", 0.1666, 0.1163, 0.877], ["Mo", "8f", 0.1549, 0.3602, 0.4374], ["O", "8f", 0.0713, 0.2343, 0.5812], ["O", "8f", 0.0794, 0.4699, 0.4875], ["O", "8f", 0.0911, 0.0193, 0.0787], ["O", "8f", 0.1057, 0.2798, 0.1258], ["O", "8f", 0.2286, 0.2956, 0.7444], ["O", "8f", 0.2378, 0.4492, 0.362]], "relaxed_in": "r²SCAN", "starting_structure": "a measured one from the Crystallography Open Database"}, "values": {"bulk_modulus_GPa": 139, "shear_modulus_GPa": 60.8, "young_modulus_GPa": 159, "poisson_ratio": 0.31, "elastically_stable": true, "elastic_constants_GPa": {"C11": 227, "C12": 80.2, "C13": 103, "C22": 232, "C23": 84.1, "C33": 273, "C44": 55.1, "C55": 72.7, "C66": 38.8, "C15": 26.9, "C25": 2.7, "C35": 3.8, "C46": 10.5}, "density_g_per_cm3": 8.03, "hydrostatic_bulk_modulus_GPa": 137, "bulk_modulus_bounds_GPa": [137, 141], "shear_modulus_bounds_GPa": [57.2, 64.3], "universal_anisotropy_index": 0.65, "bulk_over_shear_modulus": 2.29, "young_moduli_along_x_y_z_GPa": [169, 194, 214], "linear_compressibilities_along_x_y_z_per_TPa": [2.77, 2.71, 1.8], "longitudinal_sound_speed_km_per_s": 5.23, "transverse_sound_speed_km_per_s": 2.75, "mean_sound_speed_km_per_s": 3.08, "debye_temperature_K": 398, "minimum_lattice_thermal_conductivity_W_per_m_K": 1.1}, "ground_state": {"method": "r²SCAN", "program": "our DFT code", "energy_above_hull_meV_per_atom": 0, "magnetic_order_without_4f_moments": "none"}, "run_times": {"this_property": ["Our DFT code, r²SCAN relaxation in a fixed cell for the elastic constants, 7 runs (36 atoms, 45 k-points): from 24 s (3 steps) to 84 s (6 steps) on 16 vCPUs, summing to 6.5 min.", "Our DFT code, r²SCAN relaxation in a fixed cell for the elastic constants, 2 runs (36 atoms, 45 k-points): 2.6 min (7 steps) and 3.1 min (6 steps) on 4 vCPUs (AMD EPYC).", "Together these used 2.1 vCPU-hours."]}}